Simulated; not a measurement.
{"material": "amorphous SiO₂/largely crystalline HfO₂ with an oxide layer of 75% B and 25% Ti", "family": "dipole layers between amorphous silica and largely crystalline hafnia", "design": {"dopant": "B", "codopant": "Ti", "share": 25}, "added_cations_1e14_per_cm2": {"B": 5.44, "Ti": 1.81}, "method": "Learned potentials made this structure. NEP89 quenched the two films, and PET-MAD relaxed them, and then, with every mass set to 25 u, melted the middle of the stack at 5000 K, held it at 3200 K for 4.5 ps, cooled it to 1400 K in 9 ps and then to 100 K, and relaxed it. r²SCAN at 500 eV (PAW, Γ point, dipole correction) then relaxed it for up to 12 steps, towards 0.12 eV/Å. Atoms tagged 0 stayed where the potentials put them, and those tagged 2 moved as one body. The undoped stacks' and crystalline oxides' values were calculated beforehand in the DFT code, with the same PAW files. A threshold shift is the vacuum step of a blank, which is the same stack with a layer of HfO₂, less this stack's.", "check_against_measurements": "This method missed its check: for six elements, differences between mean shifts were 0.32 V off, where 0.25 was allowed and predicting no change gives 0.44. That supports a large change's direction, and not its size. The other quantities are unchecked. No measured shift was compared for B. Measured with Ti alone, in other stacks: about +0.25 V for 1 nm of its oxide (Maeng et al., Applied Physics Letters 96, 082905, 2010).", "limits": "There is no silicon channel, gate metal or fixed charge, and the layer was put at the interface by hand. The potentials have no explicit long-range electrostatics. PET-MAD's energies favour large dipoles more than r²SCAN's do, so it probably exaggerates differences between layers. The slab's free faces can set its gap. The melt's height is fixed by an assumed volume for each oxide, which the added thickness mostly repeats.", "note": "This is one small glass. Its step scatters from glass to glass by 0.6 to 1.2 V, depending on the layer, so only the mean of many is a prediction. A state's shares are as the DFT code divides it among the atoms, and another division would give other shares.", "zero_of_the_shifts": "The blank only adds HfO₂ to HfO₂, which should shift nothing, yet its vacuum step lies 0.26 ± 0.05 V from that of the stack with no layer, for an unknown cause. So the zero of these shifts is unsure by about that much, and those from the blank were mostly more negative than the measured ones. This layer's mean shift is negative from the blank and positive from the stack with no layer, so the calculation doesn't show which way it moves a threshold.", "threshold_shift_of_all_cells_V": {"mean": -0.088, "standard_error": 0.072, "cells": 128, "mean_from_the_stack_with_no_layer": 0.177}, "r2SCAN": {"vacuum_step_hafnia_less_silica_eV": -0.745, "slab_gap_eV": 3.356, "highest_filled_state_shares": {"Si": 0.0, "O": 0.96, "Hf": 0.04, "B": 0.0, "Ti": 0.0}, "lowest_empty_state_shares": {"Si": 0.02, "O": 0.22, "Hf": 0.01, "B": 0.0, "Ti": 0.76}, "threshold_shift_V": -1.338, "largest_force_left_eV_per_angstrom": 0.076, "dopants": {"B": {"effective_coordination_number": 2.96, "oxygen_bond_angstrom": 1.369, "share_of_its_oxygens_on_Si": 0.4, "share_of_its_oxygens_on_Hf": 0.4}, "Ti": {"effective_coordination_number": 3.47, "oxygen_bond_angstrom": 1.819, "share_of_its_oxygens_on_Si": 0.5, "share_of_its_oxygens_on_Hf": 0.5}}, "Si_O_Si_bridges": 41, "oxygens_on_one_Si": 14, "O_O_bonds": 0}, "structure_from_the_learned_potentials": {"cell_angstrom": [10.5, 10.5, 29.0], "elements": "Si Si Si O O Si O Si O O O O O Si O Si O Si O O O Si O O Si O O O O O Si Si Si O Si Si O Si O O O O Si O Si O O O O O Si Si O O O Si Si O O O Si O O Si O O O O O O O O Hf O O O Hf O O O O O O O O O O O Hf Hf O O O O Hf O Hf Hf Hf Hf Hf O O O O Hf O Hf O Hf Hf O O O O Hf O O Hf O Hf Hf Hf O O Hf Hf O Hf Hf O O O O Hf O O O O O O O O O O B B O B O B B O O O O O B O O O Ti O O Ti", "tags": "100000100111101010100010000011111100110000011010001111111110111101101000122212212212222111111221112121211212122211211122211221112212212111221221111111111111111111111", "positions_angstrom": [[3.416, 4.693, 11.306], [4.351, 6.326, 8.996], [2.448, 8.462, 8.148], [2.838, 4.144, 6.307], [7.627, 9.33, 5.45], [5.653, 1.527, 7.897], [5.252, 0.705, 9.181], [7.677, 0.293, 6.144], [6.146, 0.677, 6.578], [4.876, 3.968, 11.17], [6.12, 5.754, 12.673], [3.736, 6.216, 10.532], [6.23, 8.375, 12.647], [7.079, 5.138, 6.25], [7.298, 9.921, 10.927], [1.261, 4.443, 6.557], [2.19, 4.103, 10.429], [0.442, 7.311, 6.498], [4.714, 9.128, 10.614], [1.574, 8.473, 6.764], [0.241, 3.421, 5.756], [9.214, 2.897, 6.072], [7.585, 3.945, 11.419], [8.537, 1.519, 5.413], [8.112, 7.9, 6.08], [5.745, 7.101, 8.838], [7.882, 7.853, 7.701], [10.353, 6.924, 7.949], [10.086, 3.553, 10.538], [9.67, 10.022, 12.144], [9.872, 7.149, 9.504], [8.919, 9.997, 10.662], [6.162, 4.234, 12.156], [0.303, 6.024, 10.228], [7.291, 6.694, 8.69], [4.309, 4.074, 6.986], [5.088, 0.294, 12.471], [5.514, 7.1, 13.331], [3.362, 9.729, 8.496], [4.557, 2.524, 7.298], [8.149, 4.062, 5.688], [8.451, 0.153, 7.562], [8.473, 1.536, 8.43], [9.674, 8.716, 9.969], [4.043, 10.374, 9.753], [7.405, 5.312, 7.842], [1.895, 8.288, 9.738], [3.285, 7.091, 8.062], [7.002, 2.208, 8.5], [9.685, 7.836, 5.645], [5.915, 9.59, 11.697], [9.08, 3.441, 11.844], [8.348, 6.596, 9.873], [0.34, 6.006, 14.241], [8.84, 1.948, 12.485], [9.467, 0.691, 13.308], [3.438, 0.452, 12.306], [9.084, 0.903, 9.828], [0.386, 1.236, 13.823], [4.376, 4.826, 8.42], [2.298, 4.149, 17.234], [6.547, 4.27, 15.445], [8.702, 7.263, 13.055], [0.735, 4.5, 9.812], [0.984, 4.418, 8.177], [3.198, 0.838, 10.726], [2.706, 1.458, 13.315], [9.368, 2.627, 7.67], [6.828, 1.933, 15.168], [7.318, 6.586, 5.515], [1.026, 5.926, 5.92], [5.529, 4.662, 6.06], [0.857, 9.961, 19.48], [3.842, 6.423, 21.764], [6.329, 1.176, 23.523], [3.842, 9.922, 21.766], [6.477, 2.692, 19.405], [6.371, 6.423, 21.566], [1.124, 6.419, 21.587], [5.671, 2.72, 17.641], [6.328, 4.674, 23.521], [3.53, 1.169, 23.584], [5.2, 1.007, 19.916], [8.769, 8.171, 23.587], [1.084, 4.669, 23.544], [6.329, 8.179, 23.516], [9.098, 2.916, 21.772], [5.857, 4.696, 19.739], [6.794, 9.999, 19.536], [3.841, 9.678, 19.085], [5.166, 8.258, 20.017], [10.458, 4.798, 19.95], [0.188, 8.659, 14.773], [6.371, 9.93, 21.562], [2.381, 6.42, 23.167], [5.692, 7.246, 14.909], [1.269, 6.506, 19.367], [7.987, 4.596, 16.727], [10.216, 1.168, 22.067], [4.907, 8.332, 16.391], [7.622, 9.921, 23.151], [0.887, 3.348, 17.613], [1.125, 9.921, 21.586], [3.375, 2.926, 17.134], [2.496, 5.208, 18.466], [2.38, 2.918, 23.167], [2.951, 7.703, 15.416], [10.213, 4.667, 22.069], [5.151, 6.936, 17.687], [7.622, 6.42, 23.154], [2.38, 9.92, 23.167], [9.098, 9.918, 21.77], [10.277, 8.144, 19.886], [0.212, 9.487, 17.604], [6.373, 2.919, 21.564], [10.21, 3.044, 19.107], [4.725, 1.28, 16.035], [7.773, 1.146, 19.34], [7.621, 2.917, 23.153], [3.529, 8.17, 23.583], [4.96, 4.672, 22.048], [2.4, 6.114, 14.232], [6.286, 6.621, 19.25], [1.126, 2.914, 21.585], [3.844, 2.921, 21.768], [9.206, 7.978, 17.89], [1.574, 9.133, 16.076], [1.433, 7.194, 12.366], [4.959, 8.174, 22.045], [4.961, 1.172, 22.047], [2.338, 8.306, 19.491], [1.085, 8.171, 23.544], [8.768, 4.667, 23.585], [3.299, 9.307, 17.218], [10.214, 8.17, 22.069], [0.21, 6.726, 17.701], [10.356, 1.189, 19.921], [6.382, 10.124, 15.456], [1.085, 1.172, 23.544], [8.771, 1.166, 23.586], [8.36, 3.446, 18.338], [9.099, 6.42, 21.775], [3.528, 4.672, 23.582], [2.45, 0.522, 19.192], [3.924, 7.192, 12.955], [6.44, 3.169, 14.67], [4.566, 2.336, 16.939], [2.683, 9.52, 12.42], [7.812, 9.83, 15.414], [2.349, 4.877, 15.784], [1.693, 1.006, 14.164], [5.965, 0.954, 15.55], [9.699, 4.342, 13.035], [2.978, 4.785, 12.832], [9.39, 4.559, 15.405], [8.247, 8.974, 16.353], [8.546, 0.003, 14.456], [9.948, 4.948, 14.228], [7.735, 8.233, 19.303], [2.006, 0.349, 15.285], [6.011, 3.196, 13.385], [2.732, 7.95, 11.477], [5.639, 9.696, 17.946], [7.842, 6.267, 17.747], [10.249, 7.719, 13.283]]}, "structure_after_r2SCAN": {"cell_angstrom": [10.5, 10.5, 29.0], "elements": "Si Si Si O O Si O Si O O O O O Si O Si O Si O O O Si O O Si O O O O O Si Si Si O Si Si O Si O O O O Si O Si O O O O O Si Si O O O Si Si O O O Si O O Si O O O O O O O O Hf O O O Hf O O O O O O O O O O O Hf Hf O O O O Hf O Hf Hf Hf Hf Hf O O O O Hf O Hf O Hf Hf O O O O Hf O O Hf O Hf Hf Hf O O Hf Hf O Hf Hf O O O O Hf O O O O O O O O O O B B O B O B B O O O O O B O O O Ti O O Ti", "tags": "100000100111101010100010000011111100110000011010001111111110111101101000122212212212222111111221112121211212122211211122211221112212212111221221111111111111111111111", "positions_angstrom": [[3.416, 4.742, 11.304], [4.351, 6.326, 8.996], [2.448, 8.462, 8.148], [2.838, 4.144, 6.307], [7.627, 9.33, 5.45], [5.653, 1.527, 7.897], [5.277, 0.683, 9.167], [7.677, 0.293, 6.144], [6.146, 0.677, 6.578], [4.866, 4.004, 11.142], [6.143, 5.828, 12.579], [3.731, 6.247, 10.522], [6.311, 8.445, 12.574], [7.079, 5.138, 6.25], [7.323, 9.95, 10.818], [1.261, 4.443, 6.557], [2.185, 4.135, 10.448], [0.442, 7.311, 6.498], [4.72, 9.145, 10.598], [1.574, 8.473, 6.764], [0.241, 3.421, 5.756], [9.214, 2.897, 6.072], [7.574, 4.01, 11.335], [8.537, 1.519, 5.413], [8.112, 7.9, 6.08], [5.745, 7.101, 8.838], [7.882, 7.853, 7.701], [10.353, 6.924, 7.949], [10.075, 3.589, 10.487], [9.68, 10.087, 12.098], [9.876, 7.161, 9.501], [8.948, 10.024, 10.621], [6.166, 4.296, 12.095], [0.324, 6.055, 10.228], [7.291, 6.694, 8.69], [4.309, 4.074, 6.986], [5.155, 0.367, 12.385], [5.586, 7.18, 13.264], [3.362, 9.729, 8.496], [4.557, 2.524, 7.298], [8.149, 4.062, 5.688], [8.451, 0.153, 7.562], [8.473, 1.536, 8.43], [9.696, 8.73, 9.954], [4.047, 10.388, 9.733], [7.405, 5.312, 7.842], [1.914, 8.311, 9.743], [3.285, 7.091, 8.062], [7.002, 2.208, 8.5], [9.685, 7.836, 5.645], [5.957, 9.645, 11.626], [9.064, 3.52, 11.782], [8.353, 6.614, 9.872], [0.408, 6.045, 14.168], [8.831, 2.034, 12.421], [9.537, 0.809, 13.211], [3.502, 0.539, 12.261], [9.135, 0.928, 9.802], [0.484, 1.383, 13.597], [4.376, 4.826, 8.42], [2.385, 4.271, 17.18], [6.571, 4.456, 15.353], [8.698, 7.345, 13.215], [0.742, 4.527, 9.804], [0.984, 4.418, 8.177], [3.218, 0.886, 10.679], [2.826, 1.597, 13.247], [9.368, 2.627, 7.67], [6.972, 2.119, 15.132], [7.318, 6.586, 5.515], [1.026, 5.926, 5.92], [5.529, 4.662, 6.06], [1.039, 10.182, 19.377], [4.045, 6.646, 21.647], [6.532, 1.399, 23.406], [4.045, 10.145, 21.649], [6.606, 2.916, 19.285], [6.574, 6.646, 21.45], [1.327, 6.642, 21.47], [5.742, 2.922, 17.547], [6.531, 4.897, 23.404], [3.732, 1.392, 23.467], [5.382, 1.209, 19.798], [8.972, 8.394, 23.47], [1.286, 4.892, 23.427], [6.532, 8.402, 23.4], [9.301, 3.139, 21.655], [6.035, 4.925, 19.619], [6.968, 10.227, 19.412], [4.01, 9.868, 18.955], [5.364, 8.497, 19.904], [10.604, 5.011, 19.832], [0.302, 8.702, 14.776], [6.574, 10.153, 21.446], [2.584, 6.643, 23.05], [5.781, 7.344, 14.835], [1.434, 6.698, 19.258], [8.018, 4.801, 16.63], [10.419, 1.39, 21.95], [5.042, 8.505, 16.292], [7.825, 10.144, 23.034], [0.959, 3.504, 17.546], [1.328, 10.144, 21.469], [3.439, 3.038, 17.036], [2.617, 5.341, 18.391], [2.583, 3.141, 23.05], [3.058, 7.851, 15.348], [10.416, 4.89, 21.952], [5.27, 7.139, 17.616], [7.824, 6.643, 23.037], [2.583, 10.143, 23.05], [9.301, 10.142, 21.653], [10.462, 8.349, 19.769], [0.35, 9.714, 17.508], [6.576, 3.142, 21.447], [10.273, 3.247, 19.035], [4.845, 1.464, 15.916], [7.94, 1.385, 19.219], [7.824, 3.14, 23.036], [3.732, 8.393, 23.466], [5.163, 4.895, 21.931], [2.471, 6.242, 14.219], [6.463, 6.857, 19.144], [1.329, 3.137, 21.468], [4.047, 3.144, 21.651], [9.381, 8.181, 17.804], [1.708, 9.312, 16.011], [1.467, 7.311, 12.355], [5.162, 8.397, 21.928], [5.164, 1.395, 21.93], [2.514, 8.495, 19.34], [1.288, 8.394, 23.427], [8.97, 4.89, 23.468], [3.46, 9.537, 17.072], [10.417, 8.393, 21.952], [0.389, 6.94, 17.581], [10.539, 1.398, 19.811], [6.496, 10.298, 15.337], [1.288, 1.395, 23.427], [8.974, 1.39, 23.469], [8.434, 3.694, 18.242], [9.302, 6.642, 21.658], [3.731, 4.894, 23.465], [2.638, 0.72, 19.094], [3.991, 7.295, 12.898], [6.512, 3.328, 14.616], [4.654, 2.503, 16.837], [2.736, 9.621, 12.431], [7.924, 10.003, 15.349], [2.434, 5.013, 15.739], [1.76, 1.17, 14.042], [6.093, 1.132, 15.461], [9.676, 4.444, 12.954], [3.011, 4.891, 12.83], [9.421, 4.647, 15.33], [8.342, 9.159, 16.298], [8.691, 0.166, 14.423], [9.977, 5.022, 14.148], [7.919, 8.459, 19.213], [2.001, 0.54, 15.196], [6.039, 3.288, 13.346], [2.776, 8.035, 11.474], [5.808, 9.885, 17.822], [7.988, 6.489, 17.634], [10.28, 7.767, 13.325]]}, "run_times": ["melt and quench of 2 cells with the learned potential PET-MAD, 64 runs (165 atoms): 2,406 to 5,073 s each on 4 vCPUs (AMD EPYC, Intel Xeon).", "r²SCAN relaxation, 128 runs (165 atoms): 118 to 1,093 s each on 16 vCPUs (AMD EPYC, Intel Xeon).", "HSE06 single point, 4 runs (165 atoms): 463 to 652 s each on 16 vCPUs (AMD EPYC, Intel Xeon)."]}